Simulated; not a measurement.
{"material": "amorphous SiO₂/largely crystalline HfO₂ with an oxide layer of 50% Al and 50% Po", "family": "dipole layers between amorphous silica and largely crystalline hafnia", "design": {"dopant": "Al", "codopant": "Po", "share": 50}, "added_cations_1e14_per_cm2": {"Al": 3.63, "Po": 3.63}, "method": "Learned potentials made this structure. NEP89 quenched the two films, and PET-MAD relaxed them, and then, with every mass set to 25 u, melted the middle of the stack at 5000 K, held it at 3200 K for 4.5 ps, cooled it to 1400 K in 9 ps and then to 100 K, and relaxed it. r²SCAN at 500 eV (PAW, Γ point, dipole correction) then relaxed it for up to 12 steps, towards 0.12 eV/Å. Atoms tagged 0 stayed where the potentials put them, and those tagged 2 moved as one body. The undoped stacks' and crystalline oxides' values were calculated beforehand in the DFT code, with the same PAW files. A threshold shift is the vacuum step of a blank, which is the same stack with a layer of HfO₂, less this stack's.", "check_against_measurements": "This method missed its check: for six elements, differences between mean shifts were 0.32 V off, where 0.25 was allowed and predicting no change gives 0.44. That supports a large change's direction, and not its size. The other quantities are unchecked. Measured with Al alone, in other stacks: +40 mV for each 10¹⁴/cm² (Suarez-Segovia et al., IEEE Electron Device Letters), and +0.12 V for 0.56 nm of its oxide (Zheng et al., IEEE Transactions on Electron Devices, 2022). No measured shift was compared for Po.", "limits": "There is no silicon channel, gate metal or fixed charge, and the layer was put at the interface by hand. The potentials have no explicit long-range electrostatics. PET-MAD's energies favour large dipoles more than r²SCAN's do, so it probably exaggerates differences between layers. The slab's free faces can set its gap. The melt's height is fixed by an assumed volume for each oxide, which the added thickness mostly repeats.", "note": "This is one small glass. Its step scatters from glass to glass by 0.6 to 1.2 V, depending on the layer, so only the mean of many is a prediction. A state's shares are as the DFT code divides it among the atoms, and another division would give other shares.", "zero_of_the_shifts": "The blank only adds HfO₂ to HfO₂, which should shift nothing, yet its vacuum step lies 0.26 ± 0.05 V from that of the stack with no layer, for an unknown cause. So the zero of these shifts is unsure by about that much, and those from the blank were mostly more negative than the measured ones.", "threshold_shift_of_all_cells_V": {"mean": -0.625, "standard_error": 0.078, "cells": 123, "mean_from_the_stack_with_no_layer": -0.358}, "left_out_of_the_mean_because": "the gap was under 0.2 eV", "r2SCAN": {"vacuum_step_hafnia_less_silica_eV": 0.961, "slab_gap_eV": 0.037, "highest_filled_state_shares": {"Si": 0.0, "O": 0.96, "Hf": 0.04, "Al": 0.0, "Po": 0.0}, "lowest_empty_state_shares": {"Si": 0.04, "O": 0.46, "Hf": 0.0, "Al": 0.0, "Po": 0.5}, "threshold_shift_V": -2.357, "largest_force_left_eV_per_angstrom": 0.583, "dopants": {"Al": {"effective_coordination_number": 3.93, "oxygen_bond_angstrom": 1.743, "share_of_its_oxygens_on_Si": 0.13, "share_of_its_oxygens_on_Hf": 0.73}, "Po": {"effective_coordination_number": 3.65, "oxygen_bond_angstrom": 2.085, "share_of_its_oxygens_on_Si": 0.23, "share_of_its_oxygens_on_Hf": 0.46}}, "Si_O_Si_bridges": 44, "oxygens_on_one_Si": 8, "O_O_bonds": 0}, "structure_from_the_learned_potentials": {"cell_angstrom": [10.5, 10.5, 29.0], "elements": "Si O O Si O O O O O O O O O O Si O O O O Si O Si O Si O O O Si O O Si O Si Si O O O O O Si O O Si Si Si Si Si O O O O O O Si Si O O O Si Si Si Si O O O O O O Si Si O O O O Hf O O Hf Hf O O Hf O O O O O Hf Hf O O Hf Hf O O Hf O O O O O Hf O O O Hf Hf Hf O O Hf O O O Hf O O O O O O O O Hf O Hf Hf Hf Hf O O O O O O O O Hf Hf Hf Hf O O O O O O Al O O Al Al O O Po O O Po O O Al Po O O O Po", "tags": "1001111100110100100000001010110110011001000101000001100100111100111110012212212222211111122211212111212122211212122211221122112121112212122211111111111111111111111111", "positions_angstrom": [[5.976, 5.879, 9.736], [6.033, 1.217, 6.296], [3.886, 8.082, 8.612], [3.389, 1.899, 14.254], [1.268, 0.83, 11.042], [0.43, 6.242, 11.864], [9.395, 0.367, 10.204], [6.95, 7.166, 9.406], [4.447, 2.524, 8.023], [1.002, 2.716, 5.26], [2.94, 1.948, 12.678], [5.492, 4.606, 15.405], [8.086, 0.843, 7.982], [1.371, 7.749, 9.705], [3.244, 1.565, 8.553], [6.092, 9.52, 7.829], [1.171, 3.563, 11.436], [9.304, 9.105, 8.031], [6.905, 5.936, 6.025], [1.547, 9.244, 5.863], [5.449, 5.414, 8.275], [9.769, 4.477, 8.492], [0.288, 3.91, 7.392], [2.596, 6.413, 5.986], [8.391, 7.036, 17.492], [10.462, 9.365, 5.584], [7.462, 2.11, 10.371], [6.982, 0.121, 6.999], [4.102, 5.742, 13.178], [6.88, 4.732, 10.478], [2.14, 1.703, 5.874], [9.079, 3.98, 11.786], [4.166, 6.913, 12.122], [4.805, 9.402, 8.8], [7.857, 9.764, 5.93], [9.277, 2.991, 9.012], [5.155, 8.16, 12.518], [8.753, 5.523, 7.802], [1.642, 5.239, 5.388], [2.087, 2.193, 11.345], [5.622, 3.816, 6.124], [9.032, 7.354, 5.968], [8.516, 5.862, 6.238], [6.356, 1.551, 13.338], [4.952, 2.414, 6.472], [10.416, 0.139, 11.531], [9.152, 8.893, 6.396], [4.192, 6.049, 5.967], [2.104, 0.169, 5.322], [2.278, 7.878, 5.281], [9.487, 4.816, 5.377], [2.999, 2.21, 10.011], [0.208, 8.966, 11.654], [5.515, 5.344, 6.639], [2.284, 7.912, 8.364], [5.331, 9.543, 10.295], [2.138, 6.531, 7.541], [2.01, 1.713, 7.51], [8.587, 1.565, 9.341], [1.193, 7.621, 11.328], [0.032, 4.72, 11.328], [7.531, 3.48, 11.268], [3.814, 0.082, 8.39], [1.738, 9.137, 7.467], [10.352, 5.197, 9.777], [9.884, 0.841, 12.856], [4.752, 6.307, 10.698], [5.914, 0.264, 12.466], [5.965, 9.327, 11.759], [0.465, 4.179, 5.802], [3.65, 2.209, 5.525], [7.556, 8.902, 11.636], [7.279, 10.139, 23.674], [2.031, 3.128, 23.691], [5.594, 8.478, 19.196], [2.031, 10.133, 23.679], [4.474, 6.625, 23.74], [3.015, 10.067, 16.844], [5.903, 3.128, 22.2], [9.718, 3.132, 23.737], [7.278, 3.135, 23.668], [0.658, 10.133, 22.208], [9.72, 6.635, 23.731], [9.184, 9.778, 16.466], [9.562, 1.099, 18.724], [5.509, 7.374, 17.427], [1.443, 5.589, 17.836], [1.296, 4.218, 16.134], [1.527, 1.51, 19.258], [2.031, 6.635, 23.69], [4.474, 3.123, 23.735], [0.66, 3.134, 22.216], [2.282, 4.513, 19.485], [7.652, 9.361, 18.855], [10.043, 4.883, 21.922], [7.833, 0.721, 19.607], [2.067, 8.381, 21.728], [6.832, 1.627, 18.283], [7.089, 4.487, 17.479], [5.785, 10.389, 20.093], [7.315, 8.382, 21.723], [3.419, 6.808, 17.342], [10.042, 8.384, 21.916], [1.004, 6.508, 20.088], [2.07, 4.885, 21.735], [8.573, 8.383, 23.305], [3.323, 1.376, 23.313], [10.072, 6.141, 18.464], [3.88, 5.378, 18.688], [7.317, 4.891, 21.719], [4.816, 1.646, 19.098], [4.474, 10.125, 23.738], [5.098, 9.946, 17.414], [9.72, 10.133, 23.731], [8.57, 1.383, 23.302], [7.314, 1.384, 21.716], [8.111, 3.924, 14.757], [6.156, 6.696, 20.048], [10.042, 1.386, 21.918], [4.787, 1.376, 21.916], [9.88, 5.202, 16.531], [6.0, 3.198, 20.1], [4.792, 4.879, 21.925], [3.323, 8.375, 23.313], [1.214, 0.396, 17.414], [6.901, 4.914, 19.518], [8.57, 4.883, 23.305], [1.656, 8.429, 19.565], [5.904, 10.129, 22.205], [0.737, 3.189, 20.146], [7.617, 1.213, 14.269], [9.928, 1.95, 15.874], [2.067, 1.388, 21.728], [4.79, 8.377, 21.922], [6.771, 8.725, 15.102], [7.28, 6.634, 23.684], [10.249, 8.172, 18.71], [0.661, 6.634, 22.213], [5.909, 6.629, 22.21], [3.326, 4.876, 23.318], [9.468, 2.593, 14.15], [3.684, 8.043, 19.345], [2.06, 8.347, 17.533], [2.807, 5.646, 15.762], [5.048, 1.906, 14.241], [2.685, 7.618, 11.919], [2.907, 0.663, 15.124], [5.46, 8.685, 16.225], [6.695, 2.952, 12.54], [1.613, 3.072, 17.723], [10.075, 0.762, 17.075], [8.851, 8.672, 17.84], [0.926, 10.186, 20.139], [4.575, 2.543, 17.313], [8.056, 5.783, 15.743], [3.001, 3.354, 14.854], [0.424, 3.861, 14.304], [8.576, 9.288, 14.474], [3.812, 8.403, 15.772], [3.27, 2.766, 19.758], [3.949, 4.874, 14.664], [8.588, 8.288, 9.852], [3.231, 0.394, 18.803], [9.206, 7.389, 14.612], [8.83, 5.07, 19.48], [6.282, 2.935, 16.336]]}, "structure_after_r2SCAN": {"cell_angstrom": [10.5, 10.5, 29.0], "elements": "Si O O Si O O O O O O O O O O Si O O O O Si O Si O Si O O O Si O O Si O Si Si O O O O O Si O O Si Si Si Si Si O O O O O O Si Si O O O Si Si Si Si O O O O O O Si Si O O O O Hf O O Hf Hf O O Hf O O O O O Hf Hf O O Hf Hf O O Hf O O O O O Hf O O O Hf Hf Hf O O Hf O O O Hf O O O O O O O O Hf O Hf Hf Hf Hf O O O O O O O O Hf Hf Hf Hf O O O O O O Al O O Al Al O O Po O O Po O O Al Po O O O Po", "tags": "1001111100110100100000001010110110011001000101000001100100111100111110012212212222211111122211212111212122211212122211221122112121112212122211111111111111111111111111", "positions_angstrom": [[6.006, 5.934, 9.709], [6.033, 1.217, 6.296], [3.886, 8.082, 8.612], [3.397, 2.12, 14.275], [1.356, 0.831, 11.041], [0.488, 6.291, 11.836], [9.477, 0.399, 10.126], [6.982, 7.217, 9.357], [4.447, 2.524, 8.023], [1.002, 2.716, 5.26], [2.948, 2.083, 12.687], [5.651, 4.867, 15.269], [8.086, 0.843, 7.982], [1.364, 7.758, 9.69], [3.244, 1.565, 8.553], [6.092, 9.52, 7.829], [1.151, 3.578, 11.382], [9.304, 9.105, 8.031], [6.905, 5.936, 6.025], [1.547, 9.244, 5.863], [5.449, 5.414, 8.275], [9.769, 4.477, 8.492], [0.288, 3.91, 7.392], [2.596, 6.413, 5.986], [8.51, 7.329, 17.518], [10.462, 9.365, 5.584], [7.512, 2.138, 10.386], [6.982, 0.121, 6.999], [4.106, 5.891, 13.157], [6.952, 4.791, 10.384], [2.14, 1.703, 5.874], [9.082, 4.049, 11.777], [4.23, 7.044, 12.106], [4.805, 9.402, 8.8], [7.857, 9.764, 5.93], [9.276, 3.002, 8.986], [5.258, 8.263, 12.495], [8.753, 5.523, 7.802], [1.642, 5.239, 5.388], [2.113, 2.234, 11.344], [5.622, 3.816, 6.124], [9.032, 7.354, 5.968], [8.516, 5.862, 6.238], [6.316, 1.715, 13.29], [4.952, 2.414, 6.472], [10.455, 0.201, 11.484], [9.152, 8.893, 6.396], [4.192, 6.049, 5.967], [2.104, 0.169, 5.322], [2.278, 7.878, 5.281], [9.487, 4.816, 5.377], [3.006, 2.259, 9.99], [0.224, 9.015, 11.609], [5.515, 5.344, 6.639], [2.284, 7.912, 8.364], [5.277, 9.59, 10.293], [2.138, 6.531, 7.541], [2.01, 1.713, 7.51], [8.609, 1.571, 9.336], [1.238, 7.689, 11.327], [0.055, 4.769, 11.323], [7.537, 3.547, 11.232], [3.814, 0.082, 8.39], [1.738, 9.137, 7.467], [10.331, 5.231, 9.769], [9.88, 0.987, 12.724], [4.819, 6.395, 10.694], [5.935, 0.416, 12.385], [6.006, 9.465, 11.721], [0.465, 4.179, 5.802], [3.65, 2.209, 5.525], [7.597, 9.093, 11.439], [7.365, 10.682, 23.672], [2.117, 3.671, 23.69], [5.668, 9.003, 19.187], [2.118, 10.676, 23.678], [4.561, 7.168, 23.739], [3.058, 10.342, 16.885], [5.99, 3.671, 22.198], [9.805, 3.675, 23.736], [7.365, 3.678, 23.666], [0.745, 10.676, 22.206], [9.806, 7.178, 23.73], [9.228, 10.015, 16.632], [9.634, 1.563, 18.696], [5.667, 7.788, 17.426], [1.575, 5.606, 17.959], [1.372, 4.45, 16.122], [1.561, 2.003, 19.213], [2.117, 7.178, 23.688], [4.561, 3.666, 23.734], [0.747, 3.677, 22.215], [2.519, 5.101, 19.72], [7.729, 9.802, 18.925], [10.13, 5.426, 21.92], [7.922, 1.196, 19.626], [2.154, 8.924, 21.726], [6.924, 2.083, 18.286], [7.161, 4.857, 17.46], [5.846, 10.928, 20.077], [7.402, 8.925, 21.721], [3.596, 7.149, 17.325], [10.128, 8.927, 21.914], [1.206, 6.983, 20.064], [2.156, 5.428, 21.733], [8.66, 8.926, 23.303], [3.409, 1.918, 23.311], [10.259, 6.448, 18.505], [4.094, 5.891, 18.792], [7.403, 5.434, 21.717], [4.886, 2.14, 19.048], [4.56, 10.668, 23.736], [5.197, 10.355, 17.384], [9.806, 10.676, 23.729], [8.656, 1.926, 23.3], [7.4, 1.927, 21.714], [8.268, 4.177, 14.812], [6.248, 7.227, 20.051], [10.129, 1.929, 21.916], [4.874, 1.919, 21.914], [10.055, 5.56, 16.515], [6.059, 3.733, 20.072], [4.879, 5.422, 21.923], [3.409, 8.918, 23.312], [1.217, 0.353, 17.547], [6.964, 5.435, 19.497], [8.657, 5.426, 23.303], [1.707, 8.957, 19.522], [5.991, 10.672, 22.204], [0.894, 3.755, 20.086], [7.62, 1.463, 14.153], [9.856, 1.733, 15.575], [2.153, 1.931, 21.726], [4.877, 8.92, 21.921], [6.837, 9.213, 15.042], [7.367, 7.177, 23.682], [10.299, 8.498, 18.814], [0.748, 7.177, 22.211], [5.996, 7.172, 22.208], [3.412, 5.419, 23.316], [9.47, 2.789, 14.067], [3.751, 8.669, 19.285], [2.109, 8.485, 17.508], [2.972, 5.894, 15.83], [5.04, 2.026, 14.222], [2.749, 7.747, 11.857], [2.85, 0.941, 15.185], [5.572, 9.087, 16.219], [6.598, 3.118, 12.452], [1.249, 2.947, 17.339], [10.218, 1.055, 17.116], [8.881, 8.955, 17.992], [0.998, 10.716, 20.155], [4.695, 3.011, 17.244], [8.213, 6.108, 15.771], [3.076, 3.608, 14.818], [0.479, 3.988, 14.32], [8.728, 9.681, 14.67], [3.927, 8.742, 15.779], [3.309, 3.272, 19.595], [4.05, 5.102, 14.699], [8.658, 8.268, 9.857], [3.295, 0.93, 18.684], [9.215, 7.73, 14.59], [8.914, 5.468, 19.456], [6.439, 3.288, 16.323]]}, "run_times": ["melt and quench of 2 cells with the learned potential PET-MAD, 64 runs (166 atoms): 2,505 to 5,119 s each on 4 vCPUs (AMD EPYC, Intel Xeon).", "r²SCAN relaxation, 127 runs (166 atoms): 404 to 3,787 s each on 16 vCPUs (AMD EPYC, Intel Xeon).", "HSE06 single point, 4 runs (166 atoms): 652 to 1,815 s each on 16 vCPUs (AMD EPYC, Intel Xeon)."]}